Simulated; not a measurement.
{"formula": "CdMoO2(PO4)", "space_group": "P2_1/c", "property": "altermagnetism and spin splitting", "method": {"name": "r²SCAN+U (U = 2.7 eV on Mo)", "program": "dft", "known_error": "Its classing of a given order agreed with a second analysis for all 137 antiferromagnets in our tests, and r²SCAN overstated the largest splitting by 40% in the one metal that we set against photoemission (Yang et al., arXiv:2405.12575)."}, "notes": ["These values belong to the calculated collinear order, which may well not be the real one, and another order would have others.", "The remaining notes are on the crystal's structure and ground state.", "The gap in r²SCAN+U may be too narrow, but a U on Mo or W can also open a gap in a crystal that is really a metal.", "r²SCAN+U can choose the wrong magnetic order, or give one to a crystal that really has none.", "A U can give moments to a compound with one d electron that really has none, as it does the metal SrVO₃, and VO₂, whose ions really pair."], "caution": "Some of these results are doubtful; see the notes after them.", "structure": {"cell": {"a": 4.907, "b": 8.565, "c": 11.643, "beta": 108.97}, "sites": [["Cd", "4e", 0.1751, 0.1711, 0.0771], ["Mo", "4e", 0.4929, 0.0921, 0.3877], ["P", "4e", 0.1827, 0.056, 0.7906], ["O", "4e", 0.0894, 0.5167, 0.8123], ["O", "4e", 0.1594, 0.0169, 0.9152], ["O", "4e", 0.2233, 0.717, 0.0621], ["O", "4e", 0.2392, 0.2315, 0.7761], ["O", "4e", 0.3732, 0.1081, 0.5359], ["O", "4e", 0.4447, 0.5378, 0.2771]], "relaxed_in": "r²SCAN+U (U = 2.7 eV on Mo)", "starting_structure": "a calculated one from the Materials Project"}, "values": {"is_altermagnet": true, "largest_spin_moment_within_a_sphere_μB": 0.45, "wave_type": "d", "mean_splitting_in_the_top_1_eV_of_filled_states_eV": 0.009, "mean_splitting_in_the_bottom_1_eV_of_empty_states_eV": 0.008, "largest_splitting_in_those_filled_states_eV": 0.048, "is_clearly_below_other_sorts_of_order": false, "best_other_order_less_best_altermagnet_meV_per_magnetic_atom": 0.3}, "ground_state": {"method": "r²SCAN+U", "program": "dft", "energy_above_hull_meV_per_atom": 0, "magnetic_order": "antiferromagnetic"}, "notes_on_the_results": {"notes": ["In the calculated order, spins are parallel out to 5.06 Å, and opposed in all of the Mo–Mo pairs at 5.36 Å and in none at 6.40 Å. The real crystal's pattern can be another.", "It is an altermagnet, of d-wave type. No translation or inversion takes one spin's atoms to the other's, but a twofold screw rotation does. So the two spins' bands are split, with a sign that changes across two surfaces through Γ. Of the orders that were searched, the best that isn't an altermagnet lies within 0.5 meV per Mo of it, which is too close to rank. That compares the best order of each sort on the structure and k-points of the search's rougher runs, and so leaves out what each gains by relaxing. An order that alternates from cell to cell is no altermagnet. For each of the 7 distinct ways to double the cell, the one that is most like this order was also run, with no atom moved from this order's own relaxed structure. The lowest of those, which alternates across the (001) planes, lies within 0.5 meV per Mo of it, which is too close to rank. The energy that is given for the best other order counts the lowest of the doubled cells too.", "The splittings leave out spin–orbit coupling, and are between each band and the same band of the other spin at its k-point. A mean splitting is over a mesh of 251 k-points that is skewed to keep off the planes where symmetry allows no splitting. The largest splitting found in the top 1 eV of the filled states is 0.048 eV, between −1.03 and −0.98 eV from the valence top, at a point near k = (0.2, 0.33, −0.2). Bands are paired in order of energy, which understates a splitting where they cross. Here k is in the reciprocal axes of the conventional cell.", "The remaining notes are on the crystal's structure and ground state.", "A U works against bonds between atoms of Mo or W, and favours moments in their place. In this crystal, atoms of Mo or W have moments, and their polyhedra share edges or faces. Not all such neighbours really bond. But if these do, their moments, their couplings and the gap may be false, and a form with shorter bonds may be more stable. An oxide may also seem much more stable than it is: of 36 with such moments, the U lowered the energy above the hull in 28, and by over 100 meV per atom in 11."]}, "run_times": {"this_property": ["r²SCAN+U single point with band energies (36 atoms, 96 k-points, bands at 125 k-points, spin-polarised): 1.8 min on 16 vCPUs (AMD EPYC).", "r²SCAN+U single point, 8 runs (spin-polarised): from 28 s (36 atoms, 48 k-points) to 96 s (72 atoms, 24 k-points) on 16 vCPUs (AMD EPYC), summing to 10 min.", "Together these used 3.2 vCPU-hours."]}}